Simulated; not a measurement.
{"material": "amorphous Ge₄₇Si₁₃Sb₉Te₃₁", "nominal_atomic_percent": {"Ge": 47.0, "Sb": 9.0, "Si": 13.0, "Te": 31.0}, "how_its_cells_were_made": "A learned potential (a NEP) cooled 6 melts of about 100 atoms (starting temperature 1200 K) at 0.7 K/ps, under 0.3 GPa, and another, PET-MAD, annealed them. VASP, in r²SCAN+rVV10 without spin, then relaxed each glass's atoms and volume at 0 K. The melts were cooled under a load, which was chosen to bring six trial glasses near their measured densities. So fast a quench leaves more disorder than a real glass has, and the composition may really crystallise or unmix.", "cell": "Number 3 of 6. One cell's values scatter about the glass's.", "atoms_in_the_cell": {"Ge": 46, "Sb": 8, "Si": 13, "Te": 30}, "structure": {"method": "A learned potential's quench, last relaxed in r²SCAN+rVV10 by our DFT code.", "cubic_cell_side_angstrom": 13.976, "positions_angstrom": {"Ge": [[7.58, 2.3, 10.65], [4.7, 13.16, 8.27], [2.45, 10.72, 3.45], [12.44, 10.72, 4.46], [5.7, 5.52, 10.58], [1.39, 13.6, 5.32], [7.64, 8.02, 5.4], [13.25, 8.27, 6.82], [10.93, 7.86, 2.58], [11.38, 4.11, 3.05], [6.96, 5.24, 0.42], [10.1, 12.21, 12.42], [7.28, 1.29, 12.94], [3.81, 9.94, 10.4], [9.97, 7.24, 4.75], [10.05, 11.02, 6.78], [3.81, 6.92, 3.49], [6.54, 12.78, 9.98], [7.79, 5.51, 12.05], [5.3, 9.88, 0.59], [5.26, 3.09, 7.3], [7.14, 8.72, 11.13], [9.51, 0.46, 13.55], [6.46, 7.3, 9.13], [7.27, 13.5, 2.92], [13.96, 6.76, 5.02], [11.52, 5.31, 5.21], [3.21, 2.33, 2.55], [10.73, 10.35, 2.57], [9.3, 2.83, 3.19], [3.9, 4.35, 3.9], [1.69, 6.89, 9.11], [2.94, 12.1, 11.23], [4.9, 8.78, 12.32], [0.3, 3.61, 13.5], [5.44, 9.52, 8.6], [11.53, 11.61, 8.73], [3.62, 0.54, 4.52], [7.19, 4.26, 6.25], [5.26, 0.78, 6.45], [12.93, 0.55, 1.29], [2.5, 9.84, 5.76], [13.34, 2.57, 2.79], [10.91, 8.71, 6.47], [5.44, 3.23, 9.77], [7.69, 10.54, 5.8]], "Sb": [[7.73, 0.13, 5.64], [4.86, 11.02, 6.5], [3.8, 2.04, 11.46], [2.55, 0.21, 9.58], [7.81, 10.57, 9.37], [8.24, 0.53, 8.81], [13.25, 0.68, 11.62], [2.86, 3.86, 6.37]], "Si": [[6.27, 4.76, 4.1], [0.79, 10.05, 7.44], [4.19, 6.5, 12.12], [6.46, 13.06, 12.39], [2.08, 6.02, 11.28], [2.35, 7.54, 5.26], [1.77, 3.73, 11.54], [0.12, 9.38, 11.18], [7.25, 3.68, 2.26], [6.21, 7.06, 3.69], [8.78, 2.58, 5.56], [7.71, 6.49, 7.24], [1.71, 9.23, 9.44]], "Te": [[1.08, 4.44, 1.98], [8.16, 10.85, 3.13], [11.65, 9.65, 10.5], [3.59, 6.49, 7.26], [13.24, 6.26, 8.53], [13.55, 8.25, 2.84], [0.33, 12.35, 3.13], [9.85, 7.2, 8.43], [10.9, 5.71, 1.02], [4.34, 4.98, 0.16], [9.16, 7.7, 12.39], [10.96, 0.18, 9.39], [4.21, 12.6, 13.46], [1.21, 1.05, 13.75], [13.93, 1.85, 5.26], [0.81, 11.36, 12.61], [9.77, 0.37, 2.25], [4.53, 12.34, 3.2], [10.87, 3.27, 6.82], [11.0, 12.99, 5.37], [7.84, 11.23, 13.49], [11.5, 2.18, 13.39], [9.47, 4.05, 10.75], [13.89, 12.41, 7.7], [5.81, 1.77, 1.41], [7.23, 7.68, 1.43], [11.72, 11.29, 0.37], [13.87, 2.94, 9.99], [0.17, 7.2, 12.55], [2.91, 8.73, 1.67]]}}, "density": {"method": "The volume that VASP's r²SCAN+rVV10 gave after the learned potential's quench.", "known_error": "It was about 4% under the measured density in 32 chalcogenide glasses and films.", "g_per_cm3": 5.18}, "thermal_conductivity": {"method": "Calculated by the harmonic theory of Allen and Feldman, in r²SCAN+rVV10 without spin, by our plane-wave PAW DFT code. That relaxed the cell's atoms again at its volume, to 0.003 eV/Å, and found its force constants by perturbation theory, at 300 eV and Γ. They were interpolated to 4×4×4 wavevectors. The long-ranged forces of the Born charges are left out in this cell, where the filled and empty levels at that k-point, which may be a defect's, lie within 0.5 eV, and the levels there are smeared by 0.05 eV. A mode's diffusivity sums its couplings to the others by the heat flux, and we gave that sum's delta function a Gaussian's standard deviation of 0.45 meV, which is four spacings of the lower half of the modes. The modes have Bose–Einstein statistics, and the structure is frozen at every temperature. Anharmonicity, the long free paths of sound waves, any electrons' heat and a film's interfaces are left out.", "known_error": "It usually reads low, and it failed its check on changes. For about 35 chalcogenide glasses and films at room temperature, it gave a median of about 0.75 of the measured value, and 0.6 to 1.15 for eight in ten. Most bulk selenides read about 0.7, as did Ge₂Sb₂Te₅, the best-measured film, while one laboratory's films and two Te-rich glasses mostly read high. It followed the changes among bulk Ge–Ga–Se glasses, but among like tellurides it did worse than assuming none. Other temperatures are unchecked, and many such glasses soften or crystallise below 600 K.", "at_300_k_w_per_m_k": 0.177, "along_x_y_and_z_at_300_k_w_per_m_k": [0.18, 0.185, 0.165], "by_temperature_w_per_m_k": {"100 K": 0.16, "150 K": 0.17, "200 K": 0.174, "250 K": 0.176, "300 K": 0.177, "400 K": 0.178, "500 K": 0.178, "600 K": 0.179}}, "run_times": ["r²SCAN+rVV10 relaxation, perturbation theory and Allen–Feldman sums in our DFT code (97 atoms): 838 s on 16 vCPUs (AMD EPYC)."]}